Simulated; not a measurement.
{"material": "amorphous Zr₀.₈Hf₀.₂O₂ on GaN", "family": "amorphous insulators on GaN and silicon carbide", "design": {"channel": "GaN", "host": "Zr", "guest": "Hf", "share": 0.2, "nitrogen": 0}, "what": "one periodic stack of amorphous Zr₀.₈Hf₀.₂O₂ and GaN(0001), with two interfaces", "formula": "Ga120Hf7Zr28H18N120O79", "method": "Quenched from the melt with the learned potential PET-MAD, and partly relaxed in r²SCAN with the channel's inner planes held. The barriers use this stack's line-up, HSE06 edges for the channel, and dielectric-dependent PBE0 edges for the vibrating glass. The channel is two mirrored halves, whose backs are capped with hydrogen and face each other across a gap.", "check_against_measurements": {"summary": "Barriers for holes were compared with 18 photoemission values from three groups, mostly of simple oxides on GaN. A change of insulator within one group's values was 0.63 eV off, against 1.03 eV for predicting no change, but among the metal oxides alone it was hardly better than predicting no change. Barriers for electrons failed the same check (1.6 eV off, no better than no change), and oxynitrides, the interface's own dipole and the other properties are unchecked.", "properties": {"barrier for holes": {"bar": "missed, with an error in a change of 0.63 eV, where 0.5 was allowed and predicting no change gives 1.03", "least_change_taken_as_resolved": "0.65 eV"}}, "failed": {"barrier for electrons": "an error in a change of 1.63 eV, against a bar of 0.50 and 1.60 for predicting no change"}}, "caveats": ["The hybrid's gaps of these glasses can miss those of real films by about 2 eV either way. Silica's is 9.9 eV against a measured 8.9 (Afanas'ev and Stesmans, 2000), and MgO's barriers on GaN are 2.3 eV for holes and 0.1 for electrons, against a measured 1.2 and 2.8 (Supardan and colleagues, 2019)."], "caution": "Some of these results are doubtful; see the notes after them.", "against_photoemission": "This very pair wasn't compared. In the check's ZrO₂ on GaN, the insulator's conduction edge over the channel's valence edge is 0.32 eV below one group's measured value, and the barrier for holes is 0.75 eV above one group's measured value. This design may miss by another amount.", "quench_ps": 13.8, "barriers_ev": {"electrons": 0.95, "holes": 1.42}, "r2scan_gap_at_one_k_point_ev": 2.277, "largest_force_left_ev_angstrom": 0.055, "structure_from_learned_potential": {"lattice_angstrom": [[9.567, 5.524, 0.0], [-9.567, 5.524, 0.0], [0.0, 0.0, 44.538]], "sites_fractional": [["Ga", 0.0051, 0.5119, 0.6318], ["Ga", 0.1767, 0.8388, 0.6289], ["Ga", 0.0081, 0.0061, 0.6268], ["Ga", 0.1743, 0.3415, 0.6298], ["Ga", 0.3336, 0.6704, 0.63], ["Ga", 0.3366, 0.1697, 0.629], ["Ga", 0.5088, 0.5061, 0.6291], ["Ga", 0.6708, 0.8379, 0.6293], ["Ga", 0.5084, 0.0099, 0.6296], ["Ga", 0.6771, 0.3403, 0.6325], ["Ga", 0.8409, 0.6761, 0.6286], ["Ga", 0.8411, 0.1721, 0.6288], ["N", 0.1704, 0.6703, 0.6146], ["N", 0.3409, 0.0066, 0.6145], ["N", 0.1728, 0.1752, 0.6146], ["N", 0.3403, 0.5062, 0.6155], ["N", 0.5024, 0.8382, 0.6168], ["N", 0.5077, 0.3365, 0.6172], ["N", 0.6727, 0.6726, 0.6147], ["N", 0.8388, 0.0043, 0.6146], ["N", 0.6749, 0.1756, 0.6153], ["N", 0.837, 0.506, 0.616], ["N", 0.0098, 0.8393, 0.6148], ["N", 0.0081, 0.3444, 0.6169], ["Ga", 0.1667, 0.6665, 0.5715], ["Ga", 0.3343, 0.0006, 0.5713], ["Ga", 0.1678, 0.1683, 0.5711], ["Ga", 0.3341, 0.5008, 0.5718], ["Ga", 0.4998, 0.8338, 0.5722], ["Ga", 0.5018, 0.3337, 0.5724], ["Ga", 0.6674, 0.6673, 0.5713], ["Ga", 0.8334, 0.0004, 0.5712], ["Ga", 0.6675, 0.1683, 0.5718], ["Ga", 0.8336, 0.5, 0.5721], ["Ga", 0.0015, 0.8336, 0.5712], ["Ga", 0.0014, 0.3356, 0.5723], ["N", 0.0, 0.5, 0.5573], ["N", 0.1667, 0.8333, 0.5573], ["N", 0.0, 0.0, 0.5573], ["N", 0.1667, 0.3333, 0.5573], ["N", 0.3333, 0.6667, 0.5573], ["N", 0.3333, 0.1667, 0.5573], ["N", 0.5, 0.5, 0.5573], ["N", 0.6667, 0.8333, 0.5573], ["N", 0.5, 0.0, 0.5573], ["N", 0.6667, 0.3333, 0.5573], ["N", 0.8333, 0.6667, 0.5573], ["N", 0.8333, 0.1667, 0.5573], ["Ga", 0.0, 0.5, 0.5133], ["Ga", 0.1667, 0.8333, 0.5133], ["Ga", 0.0, 0.0, 0.5133], ["Ga", 0.1667, 0.3333, 0.5133], ["Ga", 0.3333, 0.6667, 0.5133], ["Ga", 0.3333, 0.1667, 0.5133], ["Ga", 0.5, 0.5, 0.5133], ["Ga", 0.6667, 0.8333, 0.5133], ["Ga", 0.5, 0.0, 0.5133], ["Ga", 0.6667, 0.3333, 0.5133], ["Ga", 0.8333, 0.6667, 0.5133], ["Ga", 0.8333, 0.1667, 0.5133], ["N", 0.1667, 0.6667, 0.499], ["N", 0.3333, 1.0, 0.499], ["N", 0.1667, 0.1667, 0.499], ["N", 0.3333, 0.5, 0.499], ["N", 0.5, 0.8333, 0.499], ["N", 0.5, 0.3333, 0.499], ["N", 0.6667, 0.6667, 0.499], ["N", 0.8333, 1.0, 0.499], ["N", 0.6667, 0.1667, 0.499], ["N", 0.8333, 0.5, 0.499], ["N", 0.0, 0.8333, 0.499], ["N", 1.0, 0.3333, 0.499], ["Ga", 0.1667, 0.6667, 0.455], ["Ga", 0.3333, 1.0, 0.455], ["Ga", 0.1667, 0.1667, 0.455], ["Ga", 0.3333, 0.5, 0.455], ["Ga", 0.5, 0.8333, 0.455], ["Ga", 0.5, 0.3333, 0.455], ["Ga", 0.6667, 0.6667, 0.455], ["Ga", 0.8333, 1.0, 0.455], ["Ga", 0.6667, 0.1667, 0.455], ["Ga", 0.8333, 0.5, 0.455], ["Ga", 0.0, 0.8333, 0.455], ["Ga", 1.0, 0.3333, 0.455], ["N", 0.0, 0.5, 0.4407], ["N", 0.1667, 0.8333, 0.4407], ["N", 0.0, 0.0, 0.4407], ["N", 0.1667, 0.3333, 0.4407], ["N", 0.3333, 0.6667, 0.4407], ["N", 0.3333, 0.1667, 0.4407], ["N", 0.5, 0.5, 0.4407], ["N", 0.6667, 0.8333, 0.4407], ["N", 0.5, 0.0, 0.4407], ["N", 0.6667, 0.3333, 0.4407], ["N", 0.8333, 0.6667, 0.4407], ["N", 0.8333, 0.1667, 0.4407], ["Ga", 0.0, 0.5, 0.3967], ["Ga", 0.1667, 0.8333, 0.3967], ["Ga", 0.0, 0.0, 0.3967], ["Ga", 0.1667, 0.3333, 0.3967], ["Ga", 0.3333, 0.6667, 0.3967], ["Ga", 0.3333, 0.1667, 0.3967], ["Ga", 0.5, 0.5, 0.3967], ["Ga", 0.6667, 0.8333, 0.3967], ["Ga", 0.5, 0.0, 0.3967], ["Ga", 0.6667, 0.3333, 0.3967], ["Ga", 0.8333, 0.6667, 0.3967], ["Ga", 0.8333, 0.1667, 0.3967], ["N", 0.1667, 0.6667, 0.3823], ["N", 0.3333, 1.0, 0.3823], ["N", 0.1667, 0.1667, 0.3823], ["N", 0.3333, 0.5, 0.3823], ["N", 0.5, 0.8333, 0.3823], ["N", 0.5, 0.3333, 0.3823], ["N", 0.6667, 0.6667, 0.3823], ["N", 0.8333, 1.0, 0.3823], ["N", 0.6667, 0.1667, 0.3823], ["N", 0.8333, 0.5, 0.3823], ["N", 0.0, 0.8333, 0.3823], ["N", 1.0, 0.3333, 0.3823], ["H", 0.3333, 1.0, 0.3594], ["H", 0.1667, 0.1667, 0.3594], ["H", 0.3333, 0.5, 0.3594], ["H", 0.5, 0.8333, 0.3594], ["H", 0.6667, 0.6667, 0.3594], ["H", 0.6667, 0.1667, 0.3594], ["H", 0.8333, 0.5, 0.3594], ["H", 0.0, 0.8333, 0.3594], ["H", 1.0, 0.3333, 0.3594], ["Ga", 0.9963, 0.4903, 0.0012], ["Ga", 0.1609, 0.8233, 0.9998], ["Ga", 0.9933, 0.9877, 0.9979], ["Ga", 0.1641, 0.3258, 0.0016], ["Ga", 0.3279, 0.658, 0.9984], ["Ga", 0.3282, 0.1555, 0.9993], ["Ga", 0.4918, 0.4877, 0.9998], ["Ga", 0.6618, 0.8264, 0.999], ["Ga", 0.4979, 0.9917, 0.9998], ["Ga", 0.665, 0.3278, 0.9997], ["Ga", 0.8263, 0.6576, 0.0007], ["Ga", 0.8263, 0.1558, 0.0003], ["N", 0.1634, 0.659, 0.0142], ["N", 0.3296, 0.9909, 0.0136], ["N", 0.1613, 0.1555, 0.0136], ["N", 0.3287, 0.4931, 0.0148], ["N", 0.4951, 0.8252, 0.014], ["N", 0.4944, 0.3231, 0.014], ["N", 0.6577, 0.6582, 0.0141], ["N", 0.8289, 0.9911, 0.0139], ["N", 0.6624, 0.1597, 0.0142], ["N", 0.8317, 0.4937, 0.015], ["N", 0.9962, 0.8246, 0.0143], ["N", 0.9945, 0.3223, 0.0146], ["Ga", 0.167, 0.6661, 0.058], ["Ga", 0.3332, 0.9989, 0.0578], ["Ga", 0.1658, 0.1645, 0.0578], ["Ga", 0.3333, 0.5, 0.0582], ["Ga", 0.4995, 0.8321, 0.0578], ["Ga", 0.4993, 0.3321, 0.0579], ["Ga", 0.6652, 0.6659, 0.058], ["Ga", 0.8329, 0.9986, 0.0578], ["Ga", 0.6662, 0.166, 0.0581], ["Ga", 0.8333, 0.4996, 0.0584], ["Ga", 0.9998, 0.8326, 0.0579], ["Ga", 0.9992, 0.3318, 0.0584], ["N", 0.0, 0.5, 0.0727], ["N", 0.1667, 0.8333, 0.0727], ["N", 0.0, 0.0, 0.0727], ["N", 0.1667, 0.3333, 0.0727], ["N", 0.3333, 0.6667, 0.0727], ["N", 0.3333, 0.1667, 0.0727], ["N", 0.5, 0.5, 0.0727], ["N", 0.6667, 0.8333, 0.0727], ["N", 0.5, 0.0, 0.0727], ["N", 0.6667, 0.3333, 0.0727], ["N", 0.8333, 0.6667, 0.0727], ["N", 0.8333, 0.1667, 0.0727], ["Ga", 0.0, 0.5, 0.1166], ["Ga", 0.1667, 0.8333, 0.1166], ["Ga", 0.0, 0.0, 0.1166], ["Ga", 0.1667, 0.3333, 0.1166], ["Ga", 0.3333, 0.6667, 0.1166], ["Ga", 0.3333, 0.1667, 0.1166], ["Ga", 0.5, 0.5, 0.1166], ["Ga", 0.6667, 0.8333, 0.1166], ["Ga", 0.5, 0.0, 0.1166], ["Ga", 0.6667, 0.3333, 0.1166], ["Ga", 0.8333, 0.6667, 0.1166], ["Ga", 0.8333, 0.1667, 0.1166], ["N", 0.1667, 0.6667, 0.131], ["N", 0.3333, 1.0, 0.131], ["N", 0.1667, 0.1667, 0.131], ["N", 0.3333, 0.5, 0.131], ["N", 0.5, 0.8333, 0.131], ["N", 0.5, 0.3333, 0.131], ["N", 0.6667, 0.6667, 0.131], ["N", 0.8333, 1.0, 0.131], ["N", 0.6667, 0.1667, 0.131], ["N", 0.8333, 0.5, 0.131], ["N", 0.0, 0.8333, 0.131], ["N", 1.0, 0.3333, 0.131], ["Ga", 0.1667, 0.6667, 0.1749], ["Ga", 0.3333, 1.0, 0.1749], ["Ga", 0.1667, 0.1667, 0.1749], ["Ga", 0.3333, 0.5, 0.1749], ["Ga", 0.5, 0.8333, 0.1749], ["Ga", 0.5, 0.3333, 0.1749], ["Ga", 0.6667, 0.6667, 0.1749], ["Ga", 0.8333, 1.0, 0.1749], ["Ga", 0.6667, 0.1667, 0.1749], ["Ga", 0.8333, 0.5, 0.1749], ["Ga", 0.0, 0.8333, 0.1749], ["Ga", 1.0, 0.3333, 0.1749], ["N", 0.0, 0.5, 0.1893], ["N", 0.1667, 0.8333, 0.1893], ["N", 0.0, 0.0, 0.1893], ["N", 0.1667, 0.3333, 0.1893], ["N", 0.3333, 0.6667, 0.1893], ["N", 0.3333, 0.1667, 0.1893], ["N", 0.5, 0.5, 0.1893], ["N", 0.6667, 0.8333, 0.1893], ["N", 0.5, 0.0, 0.1893], ["N", 0.6667, 0.3333, 0.1893], ["N", 0.8333, 0.6667, 0.1893], ["N", 0.8333, 0.1667, 0.1893], ["Ga", 0.0, 0.5, 0.2333], ["Ga", 0.1667, 0.8333, 0.2333], ["Ga", 0.0, 0.0, 0.2333], ["Ga", 0.1667, 0.3333, 0.2333], ["Ga", 0.3333, 0.6667, 0.2333], ["Ga", 0.3333, 0.1667, 0.2333], ["Ga", 0.5, 0.5, 0.2333], ["Ga", 0.6667, 0.8333, 0.2333], ["Ga", 0.5, 0.0, 0.2333], ["Ga", 0.6667, 0.3333, 0.2333], ["Ga", 0.8333, 0.6667, 0.2333], ["Ga", 0.8333, 0.1667, 0.2333], ["N", 0.1667, 0.6667, 0.2476], ["N", 0.3333, 1.0, 0.2476], ["N", 0.1667, 0.1667, 0.2476], ["N", 0.3333, 0.5, 0.2476], ["N", 0.5, 0.8333, 0.2476], ["N", 0.5, 0.3333, 0.2476], ["N", 0.6667, 0.6667, 0.2476], ["N", 0.8333, 1.0, 0.2476], ["N", 0.6667, 0.1667, 0.2476], ["N", 0.8333, 0.5, 0.2476], ["N", 0.0, 0.8333, 0.2476], ["N", 1.0, 0.3333, 0.2476], ["H", 0.3333, 1.0, 0.2705], ["H", 0.1667, 0.1667, 0.2705], ["H", 0.3333, 0.5, 0.2705], ["H", 0.5, 0.8333, 0.2705], ["H", 0.6667, 0.6667, 0.2705], ["H", 0.6667, 0.1667, 0.2705], ["H", 0.8333, 0.5, 0.2705], ["H", 0.0, 0.8333, 0.2705], ["H", 1.0, 0.3333, 0.2705], ["O", 0.8539, 0.4315, 0.7857], ["O", 0.9885, 0.0368, 0.7828], ["Zr", 0.7088, 0.178, 0.6978], ["O", 0.9389, 0.4959, 0.8437], ["Zr", 0.3, 0.2856, 0.9307], ["O", 0.2782, 0.117, 0.7244], ["O", 0.126, 0.8625, 0.7992], ["Hf", 0.2916, 0.8095, 0.8036], ["O", 0.007, 0.5638, 0.6717], ["O", 0.2549, 0.5706, 0.8605], ["Zr", 0.6916, 0.474, 0.928], ["O", 0.4929, 0.6583, 0.7323], ["O", 0.7199, 0.3607, 0.8928], ["O", 0.5314, 0.1679, 0.723], ["Zr", 0.5136, 0.211, 0.8785], ["O", 0.8686, 0.6943, 0.7815], ["O", 0.4164, 0.7209, 0.7841], ["O", 0.6489, 0.4675, 0.7326], ["O", 0.1618, 0.3128, 0.9597], ["Hf", 0.8427, 0.0678, 0.7554], ["Zr", 0.1882, 0.9689, 0.761], ["O", 0.7966, 0.9512, 0.8345], ["O", 0.3599, 0.4704, 0.9045], ["O", 0.1001, 0.2101, 0.9074], ["Zr", 0.896, 0.8596, 0.8121], ["O", 0.3262, 0.3705, 0.7264], ["Zr", 0.4122, 0.2721, 0.815], ["O", 0.7951, 0.6454, 0.9605], ["O", 0.2048, 0.5458, 0.7307], ["Zr", 0.5157, 0.8641, 0.7459], ["O", 0.4606, 0.8832, 0.8326], ["O", 0.2454, 0.7914, 0.9045], ["O", 0.678, 0.6993, 0.8078], ["O", 0.6397, 0.0246, 0.7811], ["Zr", 0.9699, 0.6244, 0.8114], ["O", 0.0234, 0.4471, 0.9041], ["Zr", 0.6072, 0.8334, 0.8162], ["O", 0.7882, 0.9286, 0.906], ["O", 0.9738, 0.06, 0.7221], ["Zr", 0.068, 0.2164, 0.8121], ["O", 0.2013, 0.341, 0.6723], ["O", 0.8049, 0.726, 0.7238], ["O", 0.2946, 0.0663, 0.8957], ["Zr", 0.9453, 0.0669, 0.8793], ["O", 0.0131, 0.4749, 0.9598], ["Hf", 0.6605, 0.9961, 0.9265], ["O", 0.0732, 0.0542, 0.8399], ["Zr", 0.8436, 0.8746, 0.6934], ["O", 0.1709, 0.8127, 0.9575], ["Zr", 0.8709, 0.3401, 0.8709], ["O", 0.8371, 0.1731, 0.6694], ["Zr", 0.1641, 0.6791, 0.7017], ["O", 0.6807, 0.219, 0.8424], ["O", 0.8527, 0.7043, 0.6701], ["O", 0.9542, 0.767, 0.8416], ["Zr", 0.9942, 0.2944, 0.9348], ["O", 0.5159, 0.6975, 0.8517], ["O", 0.3324, 0.6454, 0.9573], ["Hf", 0.3653, 0.7659, 0.8708], ["O", 0.0112, 0.9227, 0.892], ["O", 0.3065, 0.1422, 0.6701], ["Zr", 0.0012, 0.4307, 0.758], ["O", 0.2117, 0.7982, 0.8463], ["O", 0.8971, 0.2187, 0.7894], ["O", 0.8197, 0.1466, 0.9578], ["O", 0.9206, 0.6411, 0.915], ["O", 0.6853, 0.8408, 0.6701], ["Zr", 0.4897, 0.647, 0.9339], ["Zr", 0.163, 0.1715, 0.6964], ["O", 0.1302, 0.6212, 0.7891], ["O", 0.9663, 0.9472, 0.9579], ["O", 0.6791, 0.3479, 0.9595], ["O", 0.5046, 0.3854, 0.8523], ["O", 0.3116, 0.1303, 0.9566], ["O", 0.5019, 0.8046, 0.9062], ["O", 0.4863, 0.3173, 0.9122], ["Zr", 0.3768, 0.5302, 0.6944], ["O", 0.7175, 0.364, 0.6756], ["Hf", 0.1564, 0.9423, 0.8606], ["O", 0.687, 0.997, 0.7212], ["Hf", 0.0825, 0.6341, 0.9286], ["O", 0.1559, 0.8505, 0.7239], ["O", 0.5126, 0.5173, 0.6703], ["Zr", 0.3388, 0.9756, 0.9323], ["O", 0.6463, 0.8283, 0.9567], ["O", 0.3569, 0.9401, 0.7688], ["O", 0.9772, 0.2369, 0.8492], ["O", 0.862, 0.2582, 0.7338], ["Hf", 0.6838, 0.6456, 0.7619], ["Zr", 0.8627, 0.806, 0.9272], ["O", 0.0197, 0.0099, 0.6687], ["O", 0.6595, 0.6375, 0.9138], ["Zr", 0.3536, 0.0085, 0.6971], ["Zr", 0.7096, 0.225, 0.7991], ["O", 0.5585, 0.2682, 0.7856], ["O", 0.8348, 0.1689, 0.901], ["O", 0.7118, 0.8536, 0.7651], ["O", 0.276, 0.3517, 0.8251], ["O", 0.2889, 0.1738, 0.7781], ["O", 0.2988, 0.6337, 0.6713], ["O", 0.5283, 0.0561, 0.6704], ["O", 0.5281, 0.0573, 0.9025], ["O", 0.3836, 0.8425, 0.7143], ["Zr", 0.3344, 0.5141, 0.7635], ["Zr", 0.8151, 0.5504, 0.7007], ["O", 0.9684, 0.5594, 0.7276], ["O", 0.1425, 0.3683, 0.7758], ["O", 0.5019, 0.99, 0.9576], ["O", 0.4623, 0.4619, 0.9579], ["Zr", 0.3902, 0.4964, 0.8602], ["Zr", 0.4656, 0.2901, 0.7449], ["O", 0.4849, 0.4677, 0.7763], ["O", 0.2262, 0.845, 0.6687], ["O", 0.36, 0.1045, 0.8403]]}, "structure_after_r2scan": {"lattice_angstrom": [[9.567, 5.524, 0.0], [-9.567, 5.524, 0.0], [0.0, 0.0, 44.538]], "sites_fractional": [["Ga", 0.0034, 0.5134, 0.6323], ["Ga", 0.1754, 0.8399, 0.6292], ["Ga", 0.0064, 0.0069, 0.6272], ["Ga", 0.1727, 0.3425, 0.6301], ["Ga", 0.3319, 0.6712, 0.6302], ["Ga", 0.3347, 0.1706, 0.6294], ["Ga", 0.507, 0.5075, 0.6296], ["Ga", 0.6691, 0.8389, 0.6295], ["Ga", 0.5066, 0.0109, 0.6303], ["Ga", 0.6752, 0.3417, 0.6329], ["Ga", 0.8392, 0.677, 0.629], ["Ga", 0.8391, 0.1732, 0.6294], ["N", 0.169, 0.6713, 0.6148], ["N", 0.3397, 0.0078, 0.6148], ["N", 0.1711, 0.176, 0.6148], ["N", 0.3389, 0.5073, 0.6156], ["N", 0.5009, 0.8394, 0.6169], ["N", 0.506, 0.3379, 0.6174], ["N", 0.6713, 0.6735, 0.6149], ["N", 0.8374, 0.0056, 0.6149], ["N", 0.6732, 0.1767, 0.6157], ["N", 0.8356, 0.5071, 0.6163], ["N", 0.0083, 0.8403, 0.6151], ["N", 0.0063, 0.3453, 0.6172], ["Ga", 0.1665, 0.6666, 0.5716], ["Ga", 0.3343, 0.0009, 0.5715], ["Ga", 0.1677, 0.1684, 0.5713], ["Ga", 0.334, 0.501, 0.5719], ["Ga", 0.4996, 0.8341, 0.5723], ["Ga", 0.5016, 0.3338, 0.5726], ["Ga", 0.6673, 0.6675, 0.5715], ["Ga", 0.8335, 0.0007, 0.5714], ["Ga", 0.6673, 0.1684, 0.572], ["Ga", 0.8334, 0.5002, 0.5723], ["Ga", 0.0013, 0.8337, 0.5714], ["Ga", 0.0012, 0.3357, 0.5725], ["N", 0.0, 0.5, 0.5573], ["N", 0.1667, 0.8333, 0.5573], ["N", 0.0, 0.0, 0.5573], ["N", 0.1667, 0.3333, 0.5573], ["N", 0.3333, 0.6667, 0.5573], ["N", 0.3333, 0.1667, 0.5573], ["N", 0.5, 0.5, 0.5573], ["N", 0.6667, 0.8333, 0.5573], ["N", 0.5, 0.0, 0.5573], ["N", 0.6667, 0.3333, 0.5573], ["N", 0.8333, 0.6667, 0.5573], ["N", 0.8333, 0.1667, 0.5573], ["Ga", 0.0, 0.5, 0.5133], ["Ga", 0.1667, 0.8333, 0.5133], ["Ga", 0.0, 0.0, 0.5133], ["Ga", 0.1667, 0.3333, 0.5133], ["Ga", 0.3333, 0.6667, 0.5133], ["Ga", 0.3333, 0.1667, 0.5133], ["Ga", 0.5, 0.5, 0.5133], ["Ga", 0.6667, 0.8333, 0.5133], ["Ga", 0.5, 0.0, 0.5133], ["Ga", 0.6667, 0.3333, 0.5133], ["Ga", 0.8333, 0.6667, 0.5133], ["Ga", 0.8333, 0.1667, 0.5133], ["N", 0.1667, 0.6667, 0.499], ["N", 0.3333, 1.0, 0.499], ["N", 0.1667, 0.1667, 0.499], ["N", 0.3333, 0.5, 0.499], ["N", 0.5, 0.8333, 0.499], ["N", 0.5, 0.3333, 0.499], ["N", 0.6667, 0.6667, 0.499], ["N", 0.8333, 1.0, 0.499], ["N", 0.6667, 0.1667, 0.499], ["N", 0.8333, 0.5, 0.499], ["N", 0.0, 0.8333, 0.499], ["N", 1.0, 0.3333, 0.499], ["Ga", 0.1667, 0.6667, 0.455], ["Ga", 0.3333, 1.0, 0.455], ["Ga", 0.1667, 0.1667, 0.455], ["Ga", 0.3333, 0.5, 0.455], ["Ga", 0.5, 0.8333, 0.455], ["Ga", 0.5, 0.3333, 0.455], ["Ga", 0.6667, 0.6667, 0.455], ["Ga", 0.8333, 1.0, 0.455], ["Ga", 0.6667, 0.1667, 0.455], ["Ga", 0.8333, 0.5, 0.455], ["Ga", 0.0, 0.8333, 0.455], ["Ga", 1.0, 0.3333, 0.455], ["N", 0.0, 0.5, 0.4407], ["N", 0.1667, 0.8333, 0.4407], ["N", 0.0, 0.0, 0.4407], ["N", 0.1667, 0.3333, 0.4407], ["N", 0.3333, 0.6667, 0.4407], ["N", 0.3333, 0.1667, 0.4407], ["N", 0.5, 0.5, 0.4407], ["N", 0.6667, 0.8333, 0.4407], ["N", 0.5, 0.0, 0.4407], ["N", 0.6667, 0.3333, 0.4407], ["N", 0.8333, 0.6667, 0.4407], ["N", 0.8333, 0.1667, 0.4407], ["Ga", 0.0, 0.5, 0.3967], ["Ga", 0.1667, 0.8333, 0.3967], ["Ga", 0.0, 0.0, 0.3967], ["Ga", 0.1667, 0.3333, 0.3967], ["Ga", 0.3333, 0.6667, 0.3967], ["Ga", 0.3333, 0.1667, 0.3967], ["Ga", 0.5, 0.5, 0.3967], ["Ga", 0.6667, 0.8333, 0.3967], ["Ga", 0.5, 0.0, 0.3967], ["Ga", 0.6667, 0.3333, 0.3967], ["Ga", 0.8333, 0.6667, 0.3967], ["Ga", 0.8333, 0.1667, 0.3967], ["N", 0.1667, 0.6667, 0.3823], ["N", 0.3333, 1.0, 0.3823], ["N", 0.1667, 0.1667, 0.3823], ["N", 0.3333, 0.5, 0.3823], ["N", 0.5, 0.8333, 0.3823], ["N", 0.5, 0.3333, 0.3823], ["N", 0.6667, 0.6667, 0.3823], ["N", 0.8333, 1.0, 0.3823], ["N", 0.6667, 0.1667, 0.3823], ["N", 0.8333, 0.5, 0.3823], ["N", 0.0, 0.8333, 0.3823], ["N", 1.0, 0.3333, 0.3823], ["H", 0.3333, 1.0, 0.3594], ["H", 0.1667, 0.1667, 0.3594], ["H", 0.3333, 0.5, 0.3594], ["H", 0.5, 0.8333, 0.3594], ["H", 0.6667, 0.6667, 0.3594], ["H", 0.6667, 0.1667, 0.3594], ["H", 0.8333, 0.5, 0.3594], ["H", 0.0, 0.8333, 0.3594], ["H", 1.0, 0.3333, 0.3594], ["Ga", 0.997, 0.4924, 0.0013], ["Ga", 0.1613, 0.8247, 0.0001], ["Ga", 0.9932, 0.989, 0.9982], ["Ga", 0.1645, 0.3272, 0.0017], ["Ga", 0.3287, 0.6593, 0.999], ["Ga", 0.3283, 0.1576, 0.9996], ["Ga", 0.4924, 0.4896, 0.9998], ["Ga", 0.6618, 0.8281, 0.9992], ["Ga", 0.498, 0.9936, 0.0], ["Ga", 0.6651, 0.3297, 0.9998], ["Ga", 0.8264, 0.6595, 0.0007], ["Ga", 0.8268, 0.1575, 0.0005], ["N", 0.164, 0.6605, 0.0144], ["N", 0.3299, 0.9927, 0.0137], ["N", 0.1612, 0.1569, 0.0137], ["N", 0.3292, 0.494, 0.0149], ["N", 0.4955, 0.8273, 0.0142], ["N", 0.4948, 0.3249, 0.014], ["N", 0.6579, 0.66, 0.0142], ["N", 0.829, 0.9926, 0.014], ["N", 0.6629, 0.1616, 0.0142], ["N", 0.8321, 0.4955, 0.0149], ["N", 0.9964, 0.8257, 0.0144], ["N", 0.9951, 0.3241, 0.0146], ["Ga", 0.1669, 0.6662, 0.0581], ["Ga", 0.3331, 0.9992, 0.0579], ["Ga", 0.1658, 0.1647, 0.0578], ["Ga", 0.3334, 0.4999, 0.0583], ["Ga", 0.4996, 0.8324, 0.0579], ["Ga", 0.4994, 0.3325, 0.0579], ["Ga", 0.6651, 0.6661, 0.058], ["Ga", 0.8329, 0.9987, 0.0579], ["Ga", 0.6662, 0.1662, 0.0581], ["Ga", 0.8333, 0.4998, 0.0584], ["Ga", 0.9997, 0.8326, 0.058], ["Ga", 0.9993, 0.332, 0.0584], ["N", 0.0, 0.5, 0.0727], ["N", 0.1667, 0.8333, 0.0727], ["N", 0.0, 0.0, 0.0727], ["N", 0.1667, 0.3333, 0.0727], ["N", 0.3333, 0.6667, 0.0727], ["N", 0.3333, 0.1667, 0.0727], ["N", 0.5, 0.5, 0.0727], ["N", 0.6667, 0.8333, 0.0727], ["N", 0.5, 0.0, 0.0727], ["N", 0.6667, 0.3333, 0.0727], ["N", 0.8333, 0.6667, 0.0727], ["N", 0.8333, 0.1667, 0.0727], ["Ga", 0.0, 0.5, 0.1166], ["Ga", 0.1667, 0.8333, 0.1166], ["Ga", 0.0, 0.0, 0.1166], ["Ga", 0.1667, 0.3333, 0.1166], ["Ga", 0.3333, 0.6667, 0.1166], ["Ga", 0.3333, 0.1667, 0.1166], ["Ga", 0.5, 0.5, 0.1166], ["Ga", 0.6667, 0.8333, 0.1166], ["Ga", 0.5, 0.0, 0.1166], ["Ga", 0.6667, 0.3333, 0.1166], ["Ga", 0.8333, 0.6667, 0.1166], ["Ga", 0.8333, 0.1667, 0.1166], ["N", 0.1667, 0.6667, 0.131], ["N", 0.3333, 1.0, 0.131], ["N", 0.1667, 0.1667, 0.131], ["N", 0.3333, 0.5, 0.131], ["N", 0.5, 0.8333, 0.131], ["N", 0.5, 0.3333, 0.131], ["N", 0.6667, 0.6667, 0.131], ["N", 0.8333, 1.0, 0.131], ["N", 0.6667, 0.1667, 0.131], ["N", 0.8333, 0.5, 0.131], ["N", 0.0, 0.8333, 0.131], ["N", 1.0, 0.3333, 0.131], ["Ga", 0.1667, 0.6667, 0.1749], ["Ga", 0.3333, 1.0, 0.1749], ["Ga", 0.1667, 0.1667, 0.1749], ["Ga", 0.3333, 0.5, 0.1749], ["Ga", 0.5, 0.8333, 0.1749], ["Ga", 0.5, 0.3333, 0.1749], ["Ga", 0.6667, 0.6667, 0.1749], ["Ga", 0.8333, 1.0, 0.1749], ["Ga", 0.6667, 0.1667, 0.1749], ["Ga", 0.8333, 0.5, 0.1749], ["Ga", 0.0, 0.8333, 0.1749], ["Ga", 1.0, 0.3333, 0.1749], ["N", 0.0, 0.5, 0.1893], ["N", 0.1667, 0.8333, 0.1893], ["N", 0.0, 0.0, 0.1893], ["N", 0.1667, 0.3333, 0.1893], ["N", 0.3333, 0.6667, 0.1893], ["N", 0.3333, 0.1667, 0.1893], ["N", 0.5, 0.5, 0.1893], ["N", 0.6667, 0.8333, 0.1893], ["N", 0.5, 0.0, 0.1893], ["N", 0.6667, 0.3333, 0.1893], ["N", 0.8333, 0.6667, 0.1893], ["N", 0.8333, 0.1667, 0.1893], ["Ga", 0.0, 0.5, 0.2333], ["Ga", 0.1667, 0.8333, 0.2333], ["Ga", 0.0, 0.0, 0.2333], ["Ga", 0.1667, 0.3333, 0.2333], ["Ga", 0.3333, 0.6667, 0.2333], ["Ga", 0.3333, 0.1667, 0.2333], ["Ga", 0.5, 0.5, 0.2333], ["Ga", 0.6667, 0.8333, 0.2333], ["Ga", 0.5, 0.0, 0.2333], ["Ga", 0.6667, 0.3333, 0.2333], ["Ga", 0.8333, 0.6667, 0.2333], ["Ga", 0.8333, 0.1667, 0.2333], ["N", 0.1667, 0.6667, 0.2476], ["N", 0.3333, 1.0, 0.2476], ["N", 0.1667, 0.1667, 0.2476], ["N", 0.3333, 0.5, 0.2476], ["N", 0.5, 0.8333, 0.2476], ["N", 0.5, 0.3333, 0.2476], ["N", 0.6667, 0.6667, 0.2476], ["N", 0.8333, 1.0, 0.2476], ["N", 0.6667, 0.1667, 0.2476], ["N", 0.8333, 0.5, 0.2476], ["N", 0.0, 0.8333, 0.2476], ["N", 1.0, 0.3333, 0.2476], ["H", 0.3333, 1.0, 0.2705], ["H", 0.1667, 0.1667, 0.2705], ["H", 0.3333, 0.5, 0.2705], ["H", 0.5, 0.8333, 0.2705], ["H", 0.6667, 0.6667, 0.2705], ["H", 0.6667, 0.1667, 0.2705], ["H", 0.8333, 0.5, 0.2705], ["H", 0.0, 0.8333, 0.2705], ["H", 1.0, 0.3333, 0.2705], ["O", 0.8532, 0.4353, 0.7872], ["O", 0.9862, 0.0404, 0.783], ["Zr", 0.7039, 0.1815, 0.6982], ["O", 0.9383, 0.5074, 0.8458], ["Zr", 0.2982, 0.2874, 0.9304], ["O", 0.2724, 0.1208, 0.7248], ["O", 0.1208, 0.8671, 0.8], ["Hf", 0.2892, 0.8178, 0.8039], ["O", 0.0031, 0.5655, 0.6721], ["O", 0.2564, 0.5804, 0.8618], ["Zr", 0.6894, 0.477, 0.9283], ["O", 0.4878, 0.663, 0.7326], ["O", 0.7176, 0.3624, 0.8933], ["O", 0.5259, 0.172, 0.7231], ["Zr", 0.5123, 0.2153, 0.8786], ["O", 0.8633, 0.6971, 0.7826], ["O", 0.4123, 0.7264, 0.7844], ["O", 0.6452, 0.4717, 0.7334], ["O", 0.161, 0.3141, 0.9598], ["Hf", 0.8392, 0.0714, 0.7559], ["Zr", 0.1806, 0.9744, 0.7616], ["O", 0.7946, 0.9563, 0.8355], ["O", 0.3596, 0.4738, 0.9046], ["O", 0.0989, 0.2145, 0.9073], ["Zr", 0.8929, 0.8635, 0.8127], ["O", 0.3216, 0.3748, 0.7268], ["Zr", 0.4099, 0.2791, 0.8155], ["O", 0.7926, 0.6481, 0.9607], ["O", 0.1992, 0.5493, 0.7311], ["Zr", 0.5113, 0.8674, 0.7459], ["O", 0.4597, 0.8914, 0.8325], ["O", 0.2451, 0.7949, 0.9051], ["O", 0.6734, 0.7046, 0.808], ["O", 0.6343, 0.0267, 0.7815], ["Zr", 0.9678, 0.63, 0.8124], ["O", 0.0228, 0.4507, 0.9044], ["Zr", 0.6062, 0.8418, 0.8163], ["O", 0.7866, 0.933, 0.9065], ["O", 0.9688, 0.0632, 0.7223], ["Zr", 0.0644, 0.2216, 0.8125], ["O", 0.1977, 0.344, 0.6724], ["O", 0.8023, 0.7302, 0.7245], ["O", 0.2923, 0.0708, 0.8963], ["Zr", 0.9419, 0.0708, 0.8794], ["O", 0.0136, 0.4789, 0.96], ["Hf", 0.6595, 0.0009, 0.9266], ["O", 0.0709, 0.061, 0.8402], ["Zr", 0.8392, 0.8773, 0.6938], ["O", 0.1713, 0.8148, 0.958], ["Zr", 0.87, 0.3455, 0.8712], ["O", 0.8326, 0.1761, 0.6701], ["Zr", 0.1595, 0.6836, 0.7021], ["O", 0.6796, 0.2252, 0.8423], ["O", 0.8456, 0.7056, 0.6704], ["O", 0.9508, 0.7732, 0.8424], ["Zr", 0.9941, 0.2983, 0.935], ["O", 0.516, 0.7067, 0.852], ["O", 0.3343, 0.6465, 0.9581], ["Hf", 0.3673, 0.7758, 0.8711], ["O", 0.0096, 0.9287, 0.8922], ["O", 0.3022, 0.145, 0.6704], ["Zr", 0.9974, 0.4375, 0.7582], ["O", 0.2111, 0.8066, 0.8469], ["O", 0.8914, 0.2181, 0.79], ["O", 0.8208, 0.1494, 0.9582], ["O", 0.9195, 0.6459, 0.9155], ["O", 0.6814, 0.8437, 0.6704], ["Zr", 0.489, 0.6502, 0.934], ["Zr", 0.1581, 0.1745, 0.6966], ["O", 0.1279, 0.6284, 0.7898], ["O", 0.9666, 0.9496, 0.9582], ["O", 0.6781, 0.3502, 0.9596], ["O", 0.5022, 0.3906, 0.8526], ["O", 0.3128, 0.1352, 0.9571], ["O", 0.501, 0.8087, 0.9068], ["O", 0.4852, 0.3205, 0.9123], ["Zr", 0.3729, 0.5336, 0.6947], ["O", 0.7121, 0.3671, 0.676], ["Hf", 0.1545, 0.9499, 0.8608], ["O", 0.6819, 0.0015, 0.7218], ["Hf", 0.0805, 0.637, 0.9284], ["O", 0.1522, 0.856, 0.7243], ["O", 0.5088, 0.5203, 0.6708], ["Zr", 0.337, 0.9786, 0.9327], ["O", 0.646, 0.831, 0.957], ["O", 0.3506, 0.9472, 0.7691], ["O", 0.9748, 0.2433, 0.8495], ["O", 0.8549, 0.2624, 0.7348], ["Hf", 0.68, 0.6505, 0.7626], ["Zr", 0.8608, 0.8095, 0.9274], ["O", 0.0148, 0.0123, 0.6691], ["O", 0.6589, 0.6413, 0.914], ["Zr", 0.3478, 0.0114, 0.6978], ["Zr", 0.7047, 0.228, 0.799], ["O", 0.555, 0.2736, 0.7857], ["O", 0.8335, 0.174, 0.9013], ["O", 0.7086, 0.858, 0.7653], ["O", 0.273, 0.3569, 0.826], ["O", 0.2856, 0.179, 0.7785], ["O", 0.2964, 0.6376, 0.6716], ["O", 0.5232, 0.0574, 0.6709], ["O", 0.5248, 0.0587, 0.9022], ["O", 0.3774, 0.8457, 0.7149], ["Zr", 0.3298, 0.5204, 0.764], ["Zr", 0.8095, 0.5538, 0.7013], ["O", 0.9639, 0.5651, 0.7283], ["O", 0.1387, 0.3768, 0.777], ["O", 0.501, 0.9934, 0.9578], ["O", 0.4633, 0.4649, 0.958], ["Zr", 0.3905, 0.5046, 0.8603], ["Zr", 0.4607, 0.2944, 0.7452], ["O", 0.4797, 0.4732, 0.7768], ["O", 0.2203, 0.8482, 0.6691], ["O", 0.3574, 0.1112, 0.8407]]}, "definitions": "The barrier for holes is the channel's valence edge less the insulator's, and that for electrons is the insulator's conduction edge less the channel's. By our own rule, the glass's valence edge passes over one filled level for every 20 anions, which in oxides usually puts it 0.2 to 0.7 eV under the highest, and with nitrogen can put it further. Its conduction edge passes over up to as many empty levels that are spread over fewer than ten atoms.", "notes_on_the_results": {"known_limit": "Against 12 measured cases on GaN and SiC, ten of this method's conduction edges were within about 0.8 eV, as often high as low. MgO's was about 3 eV too low, and that of an oxide of Al and Ti 1.5 eV too high. So a change in the barrier for electrons between insulators was no better than predicting none. "}, "run_times": ["r²SCAN and HSE06 on the channel's crystal (4 atoms): 11 s on 16 vCPUs (Intel Xeon).", "melt, quench and vibrations of the glass with PET-MAD, 6 runs (105 atoms): 776 to 2,480 s each on 4 vCPUs (AMD EPYC, Intel Xeon).", "r²SCAN relaxation of the glass in the DFT code, 6 runs (105 atoms): 126 to 591 s each on 16 vCPUs (AMD EPYC, Intel Xeon).", "levels of the glass in the DFT code, once with HSE06 and twice with dielectric-dependent PBE0, 6 runs (105 atoms): 230 to 538 s each on 16 vCPUs (AMD EPYC, Intel Xeon).", "melt and quench of the insulator on the channel with PET-MAD, 10 runs (282 atoms): 993 to 2,951 s each on 16 vCPUs (AMD EPYC).", "r²SCAN relaxation of the stack in the DFT code, 10 runs (372 atoms): 330 to 698 s each on 16 vCPUs (AMD EPYC, Intel Xeon)."]}